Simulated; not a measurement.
{"formula": "Pd8Au2Al", "space_group": "C2/m", "property": "optical response and colour of a metal", "method": {"name": "r²SCAN", "program": "dft", "known_error": "In our tests on 21 metals, its reflectance near 633 nm missed the measured one by 4 percentage points in the median, but by 19 to 28 in copper, TiN and AuAl₂, and in an earlier test by 38 in VN."}, "notes": ["The spectrum is that of independent particles, without local fields or spin–orbit coupling. The free electrons' damping isn't calculated, but taken as 0.1 eV. The transitions between bands are smeared by 0.1 eV, and their lifetimes, which would smooth peaks and dips, are left out.", "A reflectance is a flat surface's at normal incidence, and the colour is that of its mirror reflection in daylight. They and ε are means over polarisations. The film is free-standing and has that mean ε, and the sunlight is AM1.5G. The sphere is far smaller than the wavelength, and a value for a range is a mean over photon energy.", "The lowest plasmon is taken as the first energy at which ε₁ rises through zero with an ε₂ under 2, or under 5 if that zero is sharp."], "structure": {"cell": {"a": 14.1, "b": 3.95, "c": 6.264, "beta": 106.29}, "sites": [["Pd", "4i", 0.0871, 0, 0.4405], ["Pd", "4i", 0.1768, 0, 0.9084], ["Pd", "4i", 0.3691, 0, 0.8297], ["Pd", "4i", 0.4563, 0, 0.2713], ["Au", "4i", 0.2746, 0, 0.3614], ["Al", "2a", 0, 0, 0]], "relaxed_in": "r²SCAN", "starting_structure": "a calculated one from the Alexandria database"}, "values": {"unscreened_plasma_energy_of_free_electrons_eV": 4.27, "least_unscreened_plasma_energy_over_polarisations_eV": 3.73, "polarisation_of_plasmon_and_onset": "in the direction in which the crystal conducts best", "lowest_plasmon_eV": null, "interband_onset_eV": null, "reflectance_percent": {"450 nm": 58, "550 nm": 63, "633 nm": 66, "650 nm": 66}, "permittivity_at_633_nm": {"ε1": -11, "ε2": 19}, "interband_ε2": {"0.5 eV": 92, "0.75 eV": 70, "1 eV": 49, "1.25 eV": 37, "1.5 eV": 28, "2 eV": 18, "3 eV": 11, "5 eV": 5.1}, "plasmonic_quality_−ε1/ε2_at_633_nm": 0.56, "colour_CIELAB": {"L*": 83, "a*": 1, "b*": 4, "C*": 4}, "sunlight_absorbed_by_an_opaque_piece_percent": 32, "daylight_through_a_10_nm_film_percent": 25, "width_of_hyperbolic_range_eV": 0.0, "absorption_of_a_small_sphere_in_water_um2_per_um3": {"400 to 700 nm": 18, "700 to 1350 nm": 3.8}, "mean_interband_ε2_from_800_to_2500_nm": 52}, "ground_state": {"method": "r²SCAN", "program": "dft", "energy_above_hull_meV_per_atom": 6, "magnetic_order": "none"}, "notes_on_the_results": {"notes": ["The free electrons' plasma energy is 4.27 eV (4.8 at 53° from a, 4.2 along b and 3.7 at 36° from c). The plasmon is given for light polarised in the direction in which the crystal conducts best. That polarisation's ε₁ first rises through zero at 6.91 eV, but with an ε₂ of 3.1 that is too damped to count as a plasmon. With such a loss a zero counts only if its width is under a fifth of its energy, and this one's width is 5.47 eV. That polarisation has no plasmon up to 24 eV.", "For light polarised in the direction in which the crystal conducts best, the ε₂ of the transitions between bands is already over 1 at 0.3 eV, the lowest energy that is looked at, so no onset is given.", "At 633 nm, depending on the polarisation, the reflectance runs from 65 to 68%, a contrast of 3 points.", "The absorption of a small sphere of it in water has no strong, clear peak between 0.5 and 5 eV, but rises to 90 μm² per μm³ by 5 eV. The sphere's plasmon needs ε₁ near −3.5 and a small ε₂.", "From 6.90 eV to 7.10 eV, ε₁ is negative for one polarisation and positive for another. But to count as hyperbolic it has to be larger in size than ε₂ in both, and no such range is 0.05 eV wide. Within that stretch it comes nearest at 6.98 eV, where ε is −0.08 + 3.2i along b and 0.08 + 3.1i at 35° from c."]}, "run_times": {"this_property": ["r²SCAN single point with independent-particle optics (11 atoms, 392 k-points, 196-point k-mesh for the optics, 186 bands, k·p interpolation between the k-points): 70 s on 16 vCPUs (AMD EPYC)."]}}